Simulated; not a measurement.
{"formula": "Sr5IrAu", "space_group": "C2/c", "property": "plasma frequency and Fermi velocity", "method": {"name": "r²SCAN", "program": "The DFT code and BoltzTraP2 26.3.1", "known_error": "In our tests on 28 metals, its plasma frequencies missed the measured ones by 13% in the median and were mostly too high, most of all in the magnets Fe and FeSn, at 1.7 and 2.6 times the measured."}, "notes": ["BoltzTraP2 interpolated the bands from 1970 irreducible k-points. The sums over the Fermi surface are at 300 K, without spin–orbit coupling. The plasma frequency is Drude's, unscreened. All electrons are taken to have one mean free path λ, which isn't calculated. Correlations that make electrons heavier are left out."], "values": {"plasma_frequency_eV": 1.68, "rms_fermi_velocity_1e5_m_per_s": 2.9, "resistivity_times_mean_free_path_1e-16_ohm_m2": 56.2, "lowest_plasma_frequency_eV": 1.4, "highest_plasma_frequency_eV": 1.88, "resistivity_times_mean_free_path_along_best_axis_1e-16_ohm_m2": 44.6, "resistivity_times_mean_free_path_along_worst_axis_1e-16_ohm_m2": 75.6}, "structure": {"cell": {"a": 13.048, "b": 9.274, "c": 10.929, "beta": 113.69}, "sites": [["Sr", "4e", 0, 0.0962, 0.25], ["Sr", "8f", 0.0396, 0.3025, 0.963], ["Sr", "8f", 0.2406, 0.0598, 0.6383], ["Ir", "4a", 0, 0, 0], ["Au", "4e", 0, 0.4417, 0.25]], "relaxed_in": "r²SCAN", "starting_structure": "a calculated one from the Alexandria database"}, "ground_state": {"method": "r²SCAN", "program": "dft", "energy_above_hull_meV_per_atom": 63, "magnetic_order": "none"}, "notes_on_the_results": {"notes": ["The plasma frequency is 1.88 eV at 9° from c, 1.72 at 9° from the normal to the bc plane and 1.40 along b, with a root mean square of 1.68. On their own k-mesh, these sums have 0.56 states per eV and atom at the Fermi level.", "The resistivity times λ is 44.6 × 10⁻¹⁶ Ω m² at 2° from c, 56.4 at 2° from the normal to the bc plane and 75.6 along b, with a harmonic mean of 56.2."]}, "run_times": {"this_property": ["r²SCAN single point with band energies, 10 runs (14 atoms, 75 k-points): from 14 s (bands at 46 k-points) to 75 s (bands at 985 k-points) on 16 vCPUs, summing to 7.1 min.", "BoltzTraP2, band interpolation and Boltzmann transport, 5 runs (14 atoms): from 2 s (7 bands, 46 irreducible k-points) to 17 s (7 bands, 1,970 irreducible k-points) on 4 vCPUs (Intel Xeon), summing to 27 s.", "Together these used 1.9 vCPU-hours."]}}